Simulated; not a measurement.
{"series": "A molecule breaks one of its bonds on a bare surface (the etchant: O₂)", "what_changes": "the surface and its site", "about": "These values are gathered from the members' own records, and the series may have further members that aren't given here. A pair of members is compared in the methods that have both. The methods disagree on it if two put it in opposite orders, each by more than any stated margin, and it's otherwise too close to tell if one is within that margin. Signs are counted likewise. A percentage is null where the mean size is within the margin. Agreement between methods doesn't show that they're right.", "quantities": [{"quantity": "the barrier from the lowest earlier minimum on the surface to the saddle, in eV", "methods_and_checks": ["Plane-wave PAW DFT on slabs in the DFT code, with no zero-point terms. A learned potential proposed the structures, r²SCAN+rVV10 converged them, and any other method is a single point on those. This sort of step hasn't been checked against measurements. Where 17 saddles from the same search were set against experiments, mostly for small molecules on silicon and metals, r²SCAN+rVV10's energy from the gas was off by 0.38 eV on average (70% of their mean size), and too low in 16. In a related check of 14 measured bonds of H, O, Cl and I atoms to metals, r²SCAN+rVV10 overbound by a mean 12% (28% in the four with a halogen), where RPBE erred by 5%. RPBE has no dispersion term, so can put a state that dispersion binds, as it does a large adsorbed molecule, far too high. The methods' agreement is therefore also counted without it."], "members": [{"member": "a free sheet of graphene", "note": "Its own record lists a doubt. DFT also followed a path whose top lies 0.44 eV lower. It was passed over for a side reaction or for its product, so there may be an easier way.", "r²SCAN+rVV10": 3.62, "rev-vdW-DF2": 3.07, "RPBE": 3.58}, {"member": "bare Ir(111)", "note": "Its path leads to O (on 1 Ir) + O (on 3 Ir), in a form 1.31 eV above the lowest product found in r²SCAN+rVV10. The barrier to that one wasn't calculated.", "r²SCAN+rVV10": 0.14, "rev-vdW-DF2": 0.1, "RPBE": 0.19}, {"member": "bare Ru(0001)", "note": "A path with no barrier was found."}, {"member": "bare Ru(10-10)", "note": "A path with no barrier was found."}, {"member": "bare TiN(100)", "r²SCAN+rVV10": 0.23, "rev-vdW-DF2": 0.21, "RPBE": 0.18}, {"member": "bare TiN(111), ending in Ti", "note": "A path with no barrier was found."}, {"member": "bare W(110)", "note": "A path with no barrier was found."}, {"member": "bare cubic TaN(100), distorted", "note": "A path with no barrier was found."}, {"member": "bare θ-TaN(0001), ending in Ta", "note": "A path with no barrier was found."}], "agreement": {"margin": 0.03, "all methods but RPBE": {"on_each_member's_sign": {"agree": 3, "disagree": 0}, "on_each_pair's_order": {"agree": 3, "disagree": 0}}, "all methods": {"on_each_member's_sign": {"agree": 3, "disagree": 0}, "on_each_pair's_order": {"agree": 2, "disagree": 0, "too_close_to_tell": 1}}, "rev-vdW-DF2 against r²SCAN+rVV10": {"on_each_member's_sign": {"agree": 3, "disagree": 0}, "on_each_pair's_order": {"agree": 3, "disagree": 0}, "mean_difference": -0.203, "mean_absolute_difference_as_percent_of_the_mean_size": 15.3, "mean_absolute_difference_in_changes_between_members_as_percent_of_their_mean_size": 15.2}, "RPBE against r²SCAN+rVV10": {"on_each_member's_sign": {"agree": 3, "disagree": 0}, "on_each_pair's_order": {"agree": 2, "disagree": 0, "too_close_to_tell": 1}, "mean_difference": -0.0133, "mean_absolute_difference_as_percent_of_the_mean_size": 3.5, "mean_absolute_difference_in_changes_between_members_as_percent_of_their_mean_size": 2.9}}}, {"quantity": "the largest rise on the whole way from the reactants to the products, any desorption included, in eV", "methods_and_checks": ["Plane-wave PAW DFT on slabs in the DFT code, with no zero-point terms. A learned potential proposed the structures, r²SCAN+rVV10 converged them, and any other method is a single point on those. This sort of step hasn't been checked against measurements. Where 17 saddles from the same search were set against experiments, mostly for small molecules on silicon and metals, r²SCAN+rVV10's energy from the gas was off by 0.38 eV on average (70% of their mean size), and too low in 16. In a related check of 14 measured bonds of H, O, Cl and I atoms to metals, r²SCAN+rVV10 overbound by a mean 12% (28% in the four with a halogen), where RPBE erred by 5%. RPBE has no dispersion term, so can put a state that dispersion binds, as it does a large adsorbed molecule, far too high. The methods' agreement is therefore also counted without it."], "members": [{"member": "a free sheet of graphene", "note": "Its own record lists a doubt.", "r²SCAN+rVV10": 3.62, "rev-vdW-DF2": 3.07, "RPBE": 3.65}, {"member": "bare Ir(111)", "note": "Its path leads to O (on 1 Ir) + O (on 3 Ir), in a form 1.31 eV above the lowest product found in r²SCAN+rVV10. The barrier to that one wasn't calculated.", "r²SCAN+rVV10": 0.14, "rev-vdW-DF2": 0.1, "RPBE": 0.19}, {"member": "bare Ru(0001)", "note": "No saddle was found.", "r²SCAN+rVV10": 0.0}, {"member": "bare Ru(10-10)", "note": "No saddle was found. Its own record lists a doubt.", "r²SCAN+rVV10": 0.0}, {"member": "bare TiN(100)", "r²SCAN+rVV10": 0.23, "rev-vdW-DF2": 0.21, "RPBE": 0.18}, {"member": "bare TiN(111), ending in Ti", "note": "No saddle was found. Its own record lists a doubt.", "r²SCAN+rVV10": 0.0}, {"member": "bare W(110)", "note": "A path with no barrier was found. The rise from the adsorbed complex is unknown."}, {"member": "bare cubic TaN(100), distorted", "note": "A path with no barrier was found. The rise from the adsorbed complex is unknown."}, {"member": "bare θ-TaN(0001), ending in Ta", "note": "No saddle was found. Its own record lists a doubt.", "r²SCAN+rVV10": 0.0}], "agreement": {"margin": 0.03, "all methods but RPBE": {"on_each_member's_sign": {"agree": 3, "disagree": 0}, "on_each_pair's_order": {"agree": 3, "disagree": 0}}, "all methods": {"on_each_member's_sign": {"agree": 3, "disagree": 0}, "on_each_pair's_order": {"agree": 2, "disagree": 0, "too_close_to_tell": 1}}, "rev-vdW-DF2 against r²SCAN+rVV10": {"on_each_member's_sign": {"agree": 3, "disagree": 0}, "on_each_pair's_order": {"agree": 3, "disagree": 0}, "mean_difference": -0.203, "mean_absolute_difference_as_percent_of_the_mean_size": 15.3, "mean_absolute_difference_in_changes_between_members_as_percent_of_their_mean_size": 15.2}, "RPBE against r²SCAN+rVV10": {"on_each_member's_sign": {"agree": 3, "disagree": 0}, "on_each_pair's_order": {"agree": 2, "disagree": 0, "too_close_to_tell": 1}, "mean_difference": 0.01, "mean_absolute_difference_as_percent_of_the_mean_size": 3.3, "mean_absolute_difference_in_changes_between_members_as_percent_of_their_mean_size": 2.9}}}, {"quantity": "the saddle's energy from the gas, in eV", "methods_and_checks": ["Plane-wave PAW DFT on slabs in the DFT code, with no zero-point terms. A learned potential proposed the structures, r²SCAN+rVV10 converged them, and any other method is a single point on those. This sort of step hasn't been checked against measurements. Where 17 saddles from the same search were set against experiments, mostly for small molecules on silicon and metals, r²SCAN+rVV10's energy from the gas was off by 0.38 eV on average (70% of their mean size), and too low in 16. In a related check of 14 measured bonds of H, O, Cl and I atoms to metals, r²SCAN+rVV10 overbound by a mean 12% (28% in the four with a halogen), where RPBE erred by 5%. RPBE has no dispersion term, so can put a state that dispersion binds, as it does a large adsorbed molecule, far too high. The methods' agreement is therefore also counted without it."], "members": [{"member": "a free sheet of graphene", "note": "Its own record lists a doubt.", "r²SCAN+rVV10": 3.49, "rev-vdW-DF2": 2.96, "RPBE": 3.65}, {"member": "bare Ir(111)", "note": "Its path leads to O (on 1 Ir) + O (on 3 Ir), in a form 1.31 eV above the lowest product found in r²SCAN+rVV10. The barrier to that one wasn't calculated.", "r²SCAN+rVV10": -1.22, "rev-vdW-DF2": -1.33, "RPBE": -0.51}, {"member": "bare Ru(0001)", "note": "A path with no barrier was found."}, {"member": "bare Ru(10-10)", "note": "A path with no barrier was found."}, {"member": "bare TiN(100)", "r²SCAN+rVV10": -2.98, "rev-vdW-DF2": -2.84, "RPBE": -2.23}, {"member": "bare TiN(111), ending in Ti", "note": "A path with no barrier was found."}, {"member": "bare W(110)", "note": "A path with no barrier was found."}, {"member": "bare cubic TaN(100), distorted", "note": "A path with no barrier was found."}, {"member": "bare θ-TaN(0001), ending in Ta", "note": "A path with no barrier was found."}], "agreement": {"margin": 0.03, "all methods but RPBE": {"on_each_member's_sign": {"agree": 3, "disagree": 0}, "on_each_pair's_order": {"agree": 3, "disagree": 0}}, "all methods": {"on_each_member's_sign": {"agree": 3, "disagree": 0}, "on_each_pair's_order": {"agree": 3, "disagree": 0}}, "rev-vdW-DF2 against r²SCAN+rVV10": {"on_each_member's_sign": {"agree": 3, "disagree": 0}, "on_each_pair's_order": {"agree": 3, "disagree": 0}, "mean_difference": -0.167, "mean_absolute_difference_as_percent_of_the_mean_size": 10.1, "mean_absolute_difference_in_changes_between_members_as_percent_of_their_mean_size": 10.4}, "RPBE against r²SCAN+rVV10": {"on_each_member's_sign": {"agree": 3, "disagree": 0}, "on_each_pair's_order": {"agree": 3, "disagree": 0}, "mean_difference": 0.54, "mean_absolute_difference_as_percent_of_the_mean_size": 21.1, "mean_absolute_difference_in_changes_between_members_as_percent_of_their_mean_size": 9.1}}}, {"quantity": "the adsorption energy, in eV", "methods_and_checks": ["Plane-wave PAW DFT on slabs in the DFT code, with no zero-point terms. A learned potential proposed the structures, r²SCAN+rVV10 converged them, and any other method is a single point on those. This sort of step hasn't been checked against measurements. Where 17 saddles from the same search were set against experiments, mostly for small molecules on silicon and metals, r²SCAN+rVV10's energy from the gas was off by 0.38 eV on average (70% of their mean size), and too low in 16. In a related check of 14 measured bonds of H, O, Cl and I atoms to metals, r²SCAN+rVV10 overbound by a mean 12% (28% in the four with a halogen), where RPBE erred by 5%. RPBE has no dispersion term, so can put a state that dispersion binds, as it does a large adsorbed molecule, far too high. The methods' agreement is therefore also counted without it."], "members": [{"member": "a free sheet of graphene", "note": "Its own record lists a doubt.", "r²SCAN+rVV10": -0.12, "rev-vdW-DF2": -0.11, "RPBE": 0.07}, {"member": "bare Ir(111)", "r²SCAN+rVV10": -1.37, "rev-vdW-DF2": -1.43, "RPBE": -0.71}, {"member": "bare Ru(0001)", "r²SCAN+rVV10": -2.28, "rev-vdW-DF2": -2.32, "RPBE": -1.51}, {"member": "bare Ru(10-10)", "note": "Its own record lists a doubt.", "r²SCAN+rVV10": -2.61, "rev-vdW-DF2": -2.8, "RPBE": -2.18}, {"member": "bare TiN(100)", "r²SCAN+rVV10": -3.21, "rev-vdW-DF2": -3.04, "RPBE": -2.41}, {"member": "bare W(110)", "r²SCAN+rVV10": -1.39, "rev-vdW-DF2": -1.6, "RPBE": -1.14}, {"member": "bare cubic TaN(100), distorted", "note": "Its own record lists a doubt.", "r²SCAN+rVV10": -4.08, "rev-vdW-DF2": -3.93, "RPBE": -3.23}], "agreement": {"margin": 0.03, "all methods but RPBE": {"on_each_member's_sign": {"agree": 7, "disagree": 0}, "on_each_pair's_order": {"agree": 20, "disagree": 0, "too_close_to_tell": 1}}, "all methods": {"on_each_member's_sign": {"agree": 6, "disagree": 1}, "on_each_pair's_order": {"agree": 20, "disagree": 0, "too_close_to_tell": 1}}, "rev-vdW-DF2 against r²SCAN+rVV10": {"on_each_member's_sign": {"agree": 7, "disagree": 0}, "on_each_pair's_order": {"agree": 20, "disagree": 0, "too_close_to_tell": 1}, "mean_difference": -0.0243, "mean_absolute_difference_as_percent_of_the_mean_size": 5.5, "mean_absolute_difference_in_changes_between_members_as_percent_of_their_mean_size": 11.3}, "RPBE against r²SCAN+rVV10": {"on_each_member's_sign": {"agree": 6, "disagree": 1}, "on_each_pair's_order": {"agree": 20, "disagree": 0, "too_close_to_tell": 1}, "mean_difference": 0.564, "mean_absolute_difference_as_percent_of_the_mean_size": 26.2, "mean_absolute_difference_in_changes_between_members_as_percent_of_their_mean_size": 20.4}}}, {"quantity": "the reaction energy, in eV", "methods_and_checks": ["Plane-wave PAW DFT on slabs in the DFT code, with no zero-point terms. A learned potential proposed the structures, r²SCAN+rVV10 converged them, and any other method is a single point on those. This sort of step hasn't been checked against measurements. Where 17 saddles from the same search were set against experiments, mostly for small molecules on silicon and metals, r²SCAN+rVV10's energy from the gas was off by 0.38 eV on average (70% of their mean size), and too low in 16. In a related check of 14 measured bonds of H, O, Cl and I atoms to metals, r²SCAN+rVV10 overbound by a mean 12% (28% in the four with a halogen), where RPBE erred by 5%. RPBE has no dispersion term, so can put a state that dispersion binds, as it does a large adsorbed molecule, far too high. The methods' agreement is therefore also counted without it. A member's note names its product. In a plain one just one of the gas's bonds has parted, no halogen has taken the site of one of the surface's anions, and no two of those have bonded. A product that has reacted further can lie far lower, and so doesn't compare with plain ones."], "members": [{"member": "a free sheet of graphene", "note": "Its own record lists a doubt. Its path ends as 2 O (each on 2 C). It's to the lowest product found, which is at another bond or site than the path. The path's own is +1.86 eV in r²SCAN+rVV10. The lowest product found is another form of 2 O (each on 2 C).", "r²SCAN+rVV10": 1.63, "rev-vdW-DF2": 1.42, "RPBE": 2.04}, {"member": "bare Ir(111)", "note": "Its path ends as O (on 1 Ir) + O (on 3 Ir). It's to the lowest product found, which is at another bond or site than the path. The path's own is -2.57 eV in r²SCAN+rVV10. The lowest product found is 2 O (each on 3 Ir).", "r²SCAN+rVV10": -3.87, "rev-vdW-DF2": -3.7, "RPBE": -2.78}, {"member": "bare Ru(0001)", "note": "Its path ends as 2 O (each on 3 Ru). It's to the lowest product found, which is at another bond or site than the path. The path's own is -5.82 eV in r²SCAN+rVV10. The lowest product found is another form of 2 O (each on 3 Ru).", "r²SCAN+rVV10": -6.04, "rev-vdW-DF2": -5.8, "RPBE": -4.78}, {"member": "bare Ru(10-10)", "note": "Its own record lists a doubt. Its path ends as 2 O (each on 2 Ru). It's to the lowest product found, which is at another bond or site than the path. The path's own is -5.57 eV in r²SCAN+rVV10. r²SCAN+rVV10 chose that product, and in RPBE the record's other one is lower. The lowest product found is 2 O (each on 3 Ru).", "r²SCAN+rVV10": -5.83, "rev-vdW-DF2": -5.76, "RPBE": -4.78}, {"member": "bare TiN(100)", "note": "Its path ends as 2 O (each on 1 Ti). It's to the lowest product found, which is at another bond or site than the path. The path's own is -6.16 eV in r²SCAN+rVV10. The lowest product found is another form of 2 O (each on 1 Ti).", "r²SCAN+rVV10": -6.43, "rev-vdW-DF2": -5.94, "RPBE": -5.7}, {"member": "bare TiN(111), ending in Ti", "note": "Its own record lists a doubt. Its path ends as 2 O (each on 3 Ti).", "r²SCAN+rVV10": -11.57, "rev-vdW-DF2": -11.33, "RPBE": -10.17}, {"member": "bare W(110)", "note": "Its path ends as 2 O (each on 3 W).", "r²SCAN+rVV10": -8.95, "rev-vdW-DF2": -8.55, "RPBE": -7.54}, {"member": "bare cubic TaN(100), distorted", "note": "Its own record lists a doubt. Its path ends as 2 O (each on 1 Ta). It's to the lowest product found, which is at another bond or site than the path. The path's own is -8.49 eV in r²SCAN+rVV10. The lowest product found with the slab much as it was is another form of 2 O (each on 1 Ta). DFT also met a lower product, in which the slab has rebuilt, with its atoms moving by up to 1.3 Å, for a reaction energy of -10.36 eV in r²SCAN+rVV10.", "r²SCAN+rVV10": -8.77, "rev-vdW-DF2": -8.25, "RPBE": -7.87}, {"member": "bare θ-TaN(0001), ending in Ta", "note": "Its own record lists a doubt. Its path ends as 2 O (each on 3 Ta).", "r²SCAN+rVV10": -11.58, "rev-vdW-DF2": -11.05, "RPBE": -9.92}], "agreement": {"margin": 0.03, "all methods but RPBE": {"on_each_member's_sign": {"agree": 9, "disagree": 0}, "on_each_pair's_order": {"agree": 35, "disagree": 0, "too_close_to_tell": 1}}, "all methods": {"on_each_member's_sign": {"agree": 9, "disagree": 0}, "on_each_pair's_order": {"agree": 33, "disagree": 1, "too_close_to_tell": 2}}, "rev-vdW-DF2 against r²SCAN+rVV10": {"on_each_member's_sign": {"agree": 9, "disagree": 0}, "on_each_pair's_order": {"agree": 35, "disagree": 0, "too_close_to_tell": 1}, "mean_difference": 0.272, "mean_absolute_difference_as_percent_of_the_mean_size": 4.4, "mean_absolute_difference_in_changes_between_members_as_percent_of_their_mean_size": 6.0}, "RPBE against r²SCAN+rVV10": {"on_each_member's_sign": {"agree": 9, "disagree": 0}, "on_each_pair's_order": {"agree": 33, "disagree": 1, "too_close_to_tell": 2}, "mean_difference": 1.1, "mean_absolute_difference_as_percent_of_the_mean_size": 15.3, "mean_absolute_difference_in_changes_between_members_as_percent_of_their_mean_size": 9.7}}}]}